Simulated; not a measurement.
{"material": "amorphous La₀.₉Zr₀.₁O₁.₅₅ on InGaAs₂", "family": "amorphous insulators on silicon, germanium and other cubic channels", "design": {"channel": "InGaAs2", "host": "La", "guest": "Zr", "share": 0.1, "nitrogen": 0}, "what": "one cell of amorphous La₀.₉Zr₀.₁O₁.₅₅", "formula": "La32Zr4O56", "method": "Quenched from the melt with the learned potential PET-MAD, which also gave the vibrations, and relaxed with its cell in r²SCAN (our DFT code). The gap with vibrations is from one snapshot, so its difference from the gap at rest is noisy. A gap is at Γ. It passes over one filled level for every 20 anions, and up to as many empty ones that are spread over fewer than ten atoms. The optical permittivity is from r²SCAN in VASP.", "check_against_measurements": {"summary": "This method failed its check, against internal photoemission from one group on 12 channels and photoemission from seven groups on silicon. Between channels, a change in the insulator's conduction edge over the channel's valence edge was 0.68 eV off (root mean square), where 0.5 was allowed and predicting no change gives 0.70. A change of insulator was 0.69 eV off for electrons, against 0.64, and 0.87 for holes, against 0.92. Without silica, both were about twice as far off as predicting no change. Against internal photoemission, the conduction edges of insulators other than silica lay 0.5 eV too low on silicon, on average, and 0.5 eV too high on germanium. Barriers for holes were 0.7 eV too high on average, and Al₂O₃'s and HfO₂'s on silicon 0.9 to 2.3 eV too high. Nine of the alloy channels weren't compared, SiGe among them. The channel's gap, which the barrier for electrons subtracts, is unchecked, as are the density, the permittivity and the bonds.", "properties": {}}, "caveats": ["By our own rule, a cell is partly crystallised if its cations' strongest Bragg peak is over half a perfect crystal's. Glassy ones have 0.15 to 0.4 of it, and some lie between.", "The hybrid's gaps of these glasses can miss those of real films by about 2 eV either way. Silica's is 9.9 eV against a measured 8.9 (Afanas'ev and Stesmans, 2000)."], "quench_ps": 13.8, "partly_crystallised": true, "density_g_cm3": 6.231, "optical_permittivity_zz": 4.333, "gap_ev": {"r2scan": 3.941, "hse06": 4.937, "dielectric_dependent_pbe0": 5.512, "dielectric_dependent_pbe0_with_vibrations": 5.171}, "cations": {"La": {"anions_around": 6.844, "median_bond_angstrom": 2.481}, "Zr": {"anions_around": 5.25, "median_bond_angstrom": 2.075}}, "largest_force_left_ev_angstrom": 0.025, "structure_from_learned_potential": {"lattice_angstrom": [[11.449, 0.0, 0.0], [0.0, 11.449, 0.0], [0.0, 0.0, 11.449]], "sites_fractional": [["La", 0.2038, 0.6957, 0.9896], ["O", 0.4032, 0.7262, 0.0618], ["O", 0.0528, 0.4785, 0.3591], ["La", 0.4499, 0.3591, 0.9318], ["La", 0.6196, 0.1059, 0.9231], ["O", 0.1219, 0.6127, 0.5812], ["La", 0.0669, 0.1477, 0.6351], ["O", 0.5537, 0.5374, 0.408], ["O", 0.2026, 0.9132, 0.0321], ["O", 0.5692, 0.3035, 0.1953], ["O", 0.6548, 0.9573, 0.7593], ["La", 0.139, 0.7675, 0.7017], ["O", 0.457, 0.014, 0.5573], ["O", 0.8845, 0.0212, 0.6036], ["La", 0.7237, 0.4288, 0.0908], ["La", 0.536, 0.9429, 0.3677], ["O", 0.7787, 0.1718, 0.7841], ["La", 0.236, 0.4046, 0.4123], ["La", 0.7023, 0.8004, 0.0931], ["O", 0.8041, 0.4401, 0.3582], ["O", 0.0694, 0.6099, 0.8445], ["La", 0.1728, 0.3933, 0.0893], ["O", 0.7613, 0.6257, 0.1777], ["O", 0.7213, 0.7193, 0.8956], ["O", 0.5326, 0.7242, 0.6993], ["O", 0.3354, 0.4164, 0.2185], ["O", 0.3099, 0.8966, 0.3601], ["La", 0.7047, 0.3858, 0.7497], ["La", 0.2184, 0.1118, 0.9115], ["La", 0.3994, 0.2294, 0.6185], ["La", 0.6248, 0.3427, 0.3972], ["Zr", 0.2791, 0.9551, 0.5292], ["O", 0.2134, 0.1204, 0.4877], ["O", 0.4393, 0.9916, 0.9314], ["La", 0.9688, 0.6057, 0.2141], ["O", 0.9506, 0.7331, 0.0311], ["O", 0.0274, 0.0817, 0.8308], ["La", 0.7214, 0.7539, 0.6689], ["La", 0.3952, 0.9224, 0.108], ["La", 0.1662, 0.4326, 0.7574], ["O", 0.3202, 0.4244, 0.6062], ["O", 0.9593, 0.4165, 0.1232], ["O", 0.4877, 0.199, 0.7976], ["La", 0.4252, 0.597, 0.5735], ["O", 0.1576, 0.2665, 0.2741], ["O", 0.6821, 0.1013, 0.371], ["O", 0.0686, 0.1275, 0.0768], ["O", 0.8189, 0.0182, 0.0099], ["O", 0.6087, 0.9984, 0.1426], ["La", 0.1714, 0.0682, 0.2855], ["La", 0.0017, 0.9339, 0.0974], ["Zr", 0.898, 0.6456, 0.8871], ["O", 0.5647, 0.7707, 0.2604], ["O", 0.2456, 0.9782, 0.709], ["O", 0.2307, 0.2306, 0.7368], ["O", 0.3189, 0.593, 0.395], ["O", 0.8057, 0.2303, 0.1486], ["La", 0.6909, 0.0868, 0.6013], ["La", 0.7093, 0.6575, 0.3745], ["La", 0.8667, 0.9693, 0.8096], ["La", 0.9453, 0.5202, 0.5287], ["O", 0.6547, 0.3107, 0.9428], ["O", 0.4201, 0.2807, 0.4006], ["O", 0.9348, 0.0866, 0.3045], ["O", 0.1057, 0.8881, 0.5209], ["O", 0.0278, 0.3461, 0.6124], ["O", 0.2913, 0.4957, 0.936], ["O", 0.5447, 0.5185, 0.0487], ["O", 0.3282, 0.2389, 0.0508], ["O", 0.0974, 0.3177, 0.9142], ["O", 0.8161, 0.8966, 0.2272], ["La", 0.4359, 0.9009, 0.7498], ["La", 0.1737, 0.7283, 0.3927], ["La", 0.434, 0.593, 0.2189], ["Zr", 0.7608, 0.0721, 0.2121], ["O", 0.0682, 0.8697, 0.2729], ["O", 0.3161, 0.7813, 0.573], ["O", 0.3157, 0.7378, 0.8197], ["O", 0.9182, 0.7708, 0.7531], ["O", 0.6937, 0.8496, 0.4824], ["O", 0.6216, 0.277, 0.5865], ["La", 0.9275, 0.2315, 0.9642], ["La", 0.4984, 0.6428, 0.8907], ["O", 0.8336, 0.4826, 0.8961], ["La", 0.9137, 0.908, 0.4207], ["O", 0.1702, 0.6089, 0.1666], ["La", 0.9487, 0.2991, 0.2902], ["Zr", 0.4078, 0.2531, 0.2213], ["O", 0.9194, 0.6948, 0.4042], ["O", 0.5252, 0.4779, 0.7752], ["O", 0.7589, 0.5624, 0.6151], ["O", 0.3755, 0.081, 0.2411]]}, "structure_after_r2scan": {"lattice_angstrom": [[12.166, -0.1, -0.119], [-0.1, 10.811, -0.304], [-0.119, -0.304, 11.572]], "sites_fractional": [["La", 0.1945, 0.7196, 0.0088], ["O", 0.3724, 0.7363, 0.0811], ["O", 0.0363, 0.4724, 0.353], ["La", 0.4445, 0.3268, 0.9492], ["La", 0.6611, 0.0882, 0.9292], ["O", 0.1139, 0.64, 0.5534], ["La", 0.0613, 0.159, 0.631], ["O", 0.5585, 0.5728, 0.4058], ["O", 0.2155, 0.9454, 0.0443], ["O", 0.5604, 0.3226, 0.2192], ["O", 0.6616, 0.9524, 0.739], ["La", 0.1525, 0.7823, 0.7019], ["O", 0.4455, 0.0322, 0.5728], ["O", 0.8941, 0.0549, 0.5871], ["La", 0.7045, 0.4131, 0.1186], ["La", 0.4915, 0.9629, 0.3742], ["O", 0.7941, 0.1752, 0.7953], ["La", 0.2058, 0.3988, 0.4368], ["La", 0.7046, 0.7807, 0.0422], ["O", 0.79, 0.4045, 0.3228], ["O", 0.0903, 0.627, 0.8377], ["La", 0.1783, 0.392, 0.1027], ["O", 0.7589, 0.6222, 0.1633], ["O", 0.7477, 0.652, 0.8646], ["O", 0.5235, 0.7109, 0.6987], ["O", 0.329, 0.4207, 0.2271], ["O", 0.29, 0.926, 0.3762], ["La", 0.7014, 0.3941, 0.7662], ["La", 0.2136, 0.1126, 0.9069], ["La", 0.4173, 0.2682, 0.6325], ["La", 0.6371, 0.3754, 0.4294], ["Zr", 0.2721, 0.9917, 0.5463], ["O", 0.234, 0.1729, 0.5373], ["O", 0.5447, 0.8255, 0.9356], ["La", 0.9573, 0.6098, 0.2035], ["O", 0.9547, 0.7276, 0.0174], ["O", 0.0302, 0.071, 0.8194], ["La", 0.7058, 0.7248, 0.6728], ["La", 0.4322, 0.9401, 0.0649], ["La", 0.1907, 0.4424, 0.7795], ["O", 0.3099, 0.4508, 0.6149], ["O", 0.9474, 0.4128, 0.1033], ["O", 0.4604, 0.0758, 0.9049], ["La", 0.4147, 0.6142, 0.5512], ["O", 0.158, 0.2508, 0.2898], ["O", 0.6468, 0.1076, 0.3771], ["O", 0.0397, 0.1438, 0.0939], ["O", 0.8154, 0.948, 0.9612], ["O", 0.6186, 0.0029, 0.1149], ["La", 0.1986, 0.053, 0.2308], ["La", 0.96, 0.9498, 0.1011], ["Zr", 0.9203, 0.6302, 0.8641], ["O", 0.548, 0.7963, 0.2638], ["O", 0.2501, 0.9941, 0.7252], ["O", 0.3114, 0.2655, 0.7995], ["O", 0.3097, 0.6071, 0.3856], ["O", 0.7904, 0.1908, 0.1204], ["La", 0.6989, 0.0762, 0.5859], ["La", 0.7041, 0.7041, 0.3492], ["La", 0.8779, 0.9602, 0.7744], ["La", 0.9447, 0.5334, 0.5243], ["O", 0.6437, 0.3044, 0.944], ["O", 0.4265, 0.3043, 0.4223], ["O", 0.8903, 0.0916, 0.3178], ["O", 0.1051, 0.9319, 0.5322], ["O", 0.0595, 0.3621, 0.5908], ["O", 0.292, 0.497, 0.9564], ["O", 0.5376, 0.5258, 0.0545], ["O", 0.3125, 0.2223, 0.0781], ["O", 0.1118, 0.3088, 0.9068], ["O", 0.7976, 0.8897, 0.2194], ["La", 0.4466, 0.9072, 0.7525], ["La", 0.1723, 0.7401, 0.3864], ["La", 0.4346, 0.605, 0.2195], ["Zr", 0.7341, 0.0678, 0.2325], ["O", 0.0591, 0.8797, 0.2616], ["O", 0.3129, 0.8009, 0.5781], ["O", 0.3089, 0.7518, 0.8291], ["O", 0.9173, 0.7423, 0.7239], ["O", 0.7225, 0.8594, 0.5002], ["O", 0.621, 0.272, 0.6082], ["La", 0.9324, 0.26, 0.9413], ["La", 0.4589, 0.6291, 0.8941], ["O", 0.8916, 0.4479, 0.8398], ["La", 0.9256, 0.9156, 0.4209], ["O", 0.1481, 0.6097, 0.1659], ["La", 0.9535, 0.2815, 0.2613], ["Zr", 0.4115, 0.2676, 0.2507], ["O", 0.9056, 0.6954, 0.3936], ["O", 0.5076, 0.4296, 0.7833], ["O", 0.7477, 0.5243, 0.59], ["O", 0.4015, 0.0759, 0.2404]]}, "run_times": ["r²SCAN and HSE06 on the channel's crystal in our DFT code (8 atoms): 279 s on 16 vCPUs (AMD EPYC).", "melt, quench and vibrations of the glass with PET-MAD, 6 runs (92 atoms): 1,346 to 2,226 s each on 4 vCPUs (AMD EPYC).", "r²SCAN relaxation of the glass in our DFT code, 6 runs (92 atoms): 296 to 988 s each on 16 vCPUs (AMD EPYC, Intel Xeon).", "levels of the glass in our DFT code, once with HSE06 and twice with dielectric-dependent PBE0, 6 runs (92 atoms): 270 to 587 s each on 16 vCPUs (AMD EPYC, Intel Xeon).", "melt and quench of the insulator on the channel with PET-MAD, 10 runs (225 atoms): 400 to 826 s each on 16 vCPUs (AMD EPYC, Intel Xeon).", "r²SCAN relaxation of the stack in our DFT code, 10 runs (225 atoms): 373 to 1,579 s each on 16 vCPUs (Intel Xeon)."]}